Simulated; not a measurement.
{"formula": "BaSr2SnO5", "space_group": "Immm", "property": "band gap under pressure", "method": {"name": "r²SCAN, from cells of slightly less and more volume with the shape and atoms relaxed, at 0 K", "program": "dft", "known_error": "In our tests of r²SCAN on nine mostly stiff crystals without moments, the gap's dE/d ln V was on average 1.0 eV from the measured one and its dE/dP 7 meV per GPa, though a soft crystal's error per GPa can be many times that."}, "notes": ["The slopes leave out spin–orbit coupling, which can change them.", "The remaining notes are on the crystal's structure and ground state.", "The gap in r²SCAN is typically 20 to 30% too narrow, by our tests."], "structure": {"cell": {"a": 4.035, "b": 6.058, "c": 11.865}, "sites": [["Ba", "2a", 0, 0, 0], ["Sr", "4j", 0.5, 0, 0.2845], ["Sn", "2c", 0.5, 0.5, 0], ["O", "2d", 0.5, 0, 0.5], ["O", "8l", 0, 0.237, 0.3716]], "relaxed_in": "r²SCAN", "starting_structure": "a calculated one from the Alexandria database"}, "values": {"gap_slope_with_pressure_meV_per_GPa": 58.4, "gap_slope_with_log_volume_eV": -6.36, "least_direct_gap_slope_with_log_volume_eV": -6.61, "hydrostatic_bulk_modulus_GPa": 109}, "ground_state": {"method": "r²SCAN", "program": "dft", "energy_above_hull_meV_per_atom": 14, "band_gap_eV": 3.4, "band_gap_with_spin_orbit_eV": 3.4, "magnetic_order": "none"}, "notes_on_the_results": {"notes": ["With 2% less and more volume (steps of 0.02 in ln V), and the shape and atoms relaxed, the pressure changes by +2.28 and −2.08 GPa, which is a bulk modulus of 109 GPa. Each 1% of volume changes a by 0.34%, b by 0.39% and c by 0.27%.", "The r²SCAN gap changes by +128 meV when squeezed and by −127 meV when stretched, so dE/d ln V is −6.36 eV and dE/dP is 58.4 meV per GPa.", "The least direct gap changes by +133 meV when squeezed and by −132 meV when stretched, so its dE/d ln V is −6.61 eV and its dE/dP is 60.7 meV per GPa."]}, "run_times": {"this_property": ["r²SCAN relaxation in a fixed cell, 6 runs (9 atoms, 240 k-points): from 8 s (1 step) to 14 s (4 steps) on 16 vCPUs (AMD EPYC), summing to 66 s.", "r²SCAN single point with band energies, 3 runs (9 atoms, 64 k-points, bands at 32 k-points): 9 to 10 s each on 4 vCPUs (AMD EPYC), summing to 28 s.", "Together these used 19 vCPU-minutes."]}}